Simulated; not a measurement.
{"formula": "Si", "space_group": "P6_3/mmc", "property": "band gap", "method": {"name": "HSE06, without phonons or spin–orbit coupling, but for the values that name the coupling", "program": "dft", "known_error": "In our tests on 150 semiconductors to which it gave 1 to 4 eV, HSE06 missed the measured gap by 0.3 eV on average, and was up to about 1 eV too narrow in ionic ones."}, "notes": ["The remaining notes are on the crystal's structure and ground state.", "A crystal with this formula and space group has been made, but this one began from another, predicted structure, and needn't have the same arrangement of atoms."], "caution": "The crystal's structure or ground state is in some doubt; see the notes after the results.", "values": {"band_gap_eV": 1.98, "gap_type": "direct", "valence_top_at": "Γ", "conduction_bottom_at": "Γ", "least_direct_gap_eV": 1.98, "band_gap_with_spin_orbit_eV": 1.97}, "measured": ["Measured on Si (phase not stated): band gap 1.12 eV (indirect, intrinsic).", "Measured on Si (cubic, Fd-3m): band gap 1.12 eV (298 K).", "Measured on Si (adamantine, Fd-3m): band gap 1.12 eV (300 K).", "Measured on Si (phase not stated): smallest direct gap 3.4 eV (4.2 K, at Γ point).", "Measured on Si (phase not stated): smallest direct gap 3.4 eV (4 K).", "Measured on Si (diamond, Fd-3m): smallest direct gap 3.4 eV (approximate)."], "structure": {"cell": {"a": 10.374, "c": 16.983}, "sites": [["Si", "4e", 0, 0, 0.1817], ["Si", "4f", "1/3", "2/3", 0.1804], ["Si", "6h", 0.5348, 0.0696, 0.25], ["Si", "6h", 0.7977, 0.5954, 0.25], ["Si", "12k", 0.1235, 0.247, 0.6386], ["Si", "12k", 0.4579, 0.9158, 0.1353], ["Si", "24l", 0.0499, 0.3306, 0.0645]], "relaxed_in": "r²SCAN", "starting_structure": "a calculated one from the Alexandria database"}, "ground_state": {"method": "r²SCAN", "program": "dft", "energy_above_hull_meV_per_atom": 85, "band_gap_eV": 1.5, "magnetic_order": "none"}, "notes_on_the_results": {"notes": ["The gap with spin–orbit coupling is HSE06's, less the 0.01 eV that the coupling takes from the gap in r²SCAN on this structure.", "The remaining notes are on the crystal's structure and ground state.", "Another structure of this formula, a measured one (COD 4104917) in space group Fd-3m, lies 85 meV per atom below the crystal."]}, "run_times": {"this_property": ["HSE06 single point with band energies (68 atoms, 4 k-points, bands at 4 k-points): 85 s on 32 vCPUs (AMD EPYC).", "r²SCAN+SOC single point with band energies (68 atoms, 18 k-points, with a search for the band edges over many further k-points): 46 s on 16 vCPUs (AMD EPYC).", "Together these used 58 vCPU-minutes.", "Of these, the runs added for a study of the band edges with spin–orbit coupling (methods run: r²SCAN+SOC) used 12 vCPU-minutes.", "A calculation may also rest on runs that weren't added for it."]}}